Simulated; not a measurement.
{"material": "amorphous Si₄₄La₂₄Ti₁₇Te₁₅ oxide", "family": "optical oxide films and glasses", "design": {"base": "Si", "second": "La", "second_percent": 24, "third": "Ti", "third_percent": 17, "fourth": "Te", "fourth_percent": 15}, "nominal_atomic_percent": {"La": 8.33, "O": 65.28, "Si": 15.28, "Te": 5.21, "Ti": 5.9}, "method": "One cell of this glass, which learned potentials quenched from the melt and DFT then relaxed. One cell's values scatter about the glass's. Springs kept the hot anions from pairing. So fast a quench leaves more disorder than a real glass has, and the composition may really crystallise or unmix. VASP then calculated the cells in r²SCAN+rVV10 at one k-point, without spin. A cell counts as relaxed if no force is over 0.15 eV/Å. A learned potential proposes how the ions follow a strain or a field, and directions in which it slides are pinned. That can leave one cell's modulus a fifth too high. The moduli are Voigt's averages, an upper bound. Neighbours are counted within 1.32 times the cation's usual distance to its three nearest anions, and their means are over the cations. The mean bond length averages each kind of bond's median. The formation energy is from the elements' crystals and molecules, whose runs had their own cutoff and k-meshes, with no correction. The electrons' responses are plain r²SCAN's. The spectrum is of independent electrons on a finer mesh, with the empty bands raised by HSE06's shift. Tauc's line is fitted where α is 30,000 to 200,000 per cm, and no gap is given where it ends well below the cells' lowest transitions. The index is at 633 nm, from ε∞ in a finite field, with that spectrum's dispersion.", "check_against_measurements": {"summary": "Against measurements on dense films and bulk glasses of oxides and oxynitrides, this method's mean error, and its root-mean-square error in a change, were: density 1% low and 5% (45 cases); Young's modulus 18% low and 21% (29 cases); index 1% high and 3% (34 cases); dielectric constant κ 3% low and 37% (76 cases); Tauc gap 13% low and 23% (31 cases, and 1 with no value). Over amorphous materials of all sorts, they were 1% high and 2% for 50 bond lengths, and 1% high and 13% for 53 coordination numbers. No formation energy or thermal conductivity was compared.", "properties": {"density": {"bar": "met", "least_change_taken_as_resolved": "12%"}, "Young's modulus": {"bar": "missed, with an error in a change of 21% (23% among films), against a bar of 11% and 64% for predicting no change", "least_change_taken_as_resolved": "26%"}, "refractive index": {"bar": "missed, with an error in a change of 4.1% among films, against a bar of 3.5% and 19% for predicting no change", "least_change_taken_as_resolved": "7%"}, "dielectric constant κ": {"bar": "missed, with an error in a change of 37% (45% among films), against a bar of 15% and 90% for predicting no change", "least_change_taken_as_resolved": "57%"}, "Tauc gap": {"bar": "missed, with an error in a change of 23%, against a bar of 9% and 39% for predicting no change", "least_change_taken_as_resolved": "26%"}, "mean bond length": {"bar": "missed, with an error in a change of 2.7% among films, against a bar of 2% and 22% for predicting no change", "least_change_taken_as_resolved": "4%"}, "mean coordination number": {"bar": "missed, with an error in a change of 13% (15% among films), against a bar of 10% and 69% for predicting no change", "least_change_taken_as_resolved": "17%"}}}, "atoms_in_the_cell": {"La": 8, "O": 64, "Si": 15, "Te": 5, "Ti": 6}, "density_g_per_cm3": 4.188, "youngs_modulus_gpa": 87.756, "mean_coordination": 5.118, "mean_bond_length_angstrom": 2.043, "formation_energy_ev_per_atom": -2.962, "static_dielectric_constant": 13.868, "refractive_index": 1.872, "tauc_gap_ev": 3.837, "bulk_modulus_gpa": 63.357, "shear_modulus_gpa": 34.573, "electronic_dielectric_constant": 3.392, "hse06_gap_between_levels_at_gamma_ev": 4.062, "failures": [], "structure_from_the_learned_potential": {"cubic_cell_side_angstrom": 11.128, "positions_angstrom": {"La": [[6.762, 6.871, 4.291], [3.382, 5.702, 10.478], [8.693, 4.905, 1.669], [6.455, 8.012, 0.58], [5.586, 10.475, 4.639], [0.191, 7.846, 1.367], [1.323, 10.914, 3.117], [7.195, 0.994, 1.17]], "O": [[2.152, 1.237, 10.978], [6.731, 4.647, 3.284], [9.587, 6.718, 8.506], [3.388, 3.222, 7.242], [3.714, 10.63, 3.047], [9.709, 10.163, 4.999], [4.667, 0.874, 0.904], [2.545, 1.186, 4.93], [2.337, 10.006, 9.757], [1.69, 1.221, 7.472], [2.084, 8.435, 3.074], [8.748, 0.962, 10.417], [1.309, 4.719, 6.457], [6.614, 2.855, 9.06], [7.601, 6.919, 2.161], [4.338, 3.452, 10.722], [8.742, 2.53, 2.093], [3.208, 3.924, 4.711], [8.165, 2.069, 6.83], [10.482, 2.967, 6.09], [7.115, 8.378, 9.157], [7.55, 9.022, 4.119], [9.977, 9.183, 2.688], [5.207, 5.227, 8.947], [2.431, 5.983, 2.038], [9.94, 6.284, 5.978], [10.918, 4.979, 9.893], [6.439, 11.074, 9.687], [4.228, 7.903, 9.777], [3.549, 10.591, 6.62], [5.633, 0.961, 7.046], [3.816, 1.367, 8.94], [5.991, 10.076, 1.955], [3.877, 9.389, 0.671], [5.989, 6.876, 7.069], [8.261, 0.161, 3.155], [1.801, 4.027, 0.393], [8.157, 5.004, 10.137], [1.957, 7.648, 10.916], [0.947, 10.2, 0.874], [10.968, 5.402, 1.616], [10.931, 1.481, 3.485], [3.797, 5.648, 6.677], [9.551, 6.92, 0.007], [10.563, 8.766, 7.088], [4.192, 3.516, 2.242], [2.536, 1.801, 2.373], [4.847, 6.482, 2.733], [10.784, 2.61, 11.018], [4.696, 8.296, 4.477], [0.765, 5.648, 4.103], [1.04, 10.412, 5.808], [1.649, 3.235, 9.158], [10.135, 0.368, 7.101], [10.057, 2.398, 8.632], [0.044, 0.252, 9.808], [8.144, 8.018, 6.721], [6.039, 9.541, 7.033], [5.576, 5.728, 0.324], [6.087, 4.257, 6.636], [6.672, 3.52, 0.825], [8.143, 9.707, 0.196], [5.265, 1.626, 4.034], [9.841, 4.113, 3.896]], "Si": [[10.186, 1.523, 9.979], [4.47, 10.541, 1.65], [8.864, 9.842, 3.631], [10.618, 10.186, 6.288], [9.772, 1.97, 7.107], [0.674, 3.715, 10.387], [2.231, 0.328, 6.238], [9.618, 7.425, 7.075], [2.857, 4.381, 6.215], [2.63, 2.264, 8.3], [9.533, 5.904, 9.901], [1.375, 10.987, 10.673], [5.259, 5.456, 7.37], [6.761, 8.208, 7.576], [3.074, 8.742, 10.507]], "Te": [[4.744, 10.856, 8.245], [3.257, 7.138, 3.786], [1.254, 4.568, 2.524], [9.268, 2.179, 3.876], [8.127, 10.238, 9.552]], "Ti": [[6.519, 2.574, 7.336], [5.491, 4.745, 2.042], [6.307, 4.216, 10.312], [10.893, 4.809, 5.398], [3.674, 2.319, 3.788], [3.415, 2.3, 0.703]]}}, "structure_relaxed_by_dft": {"cubic_cell_side_angstrom": 11.135, "positions_angstrom": {"La": [[6.76, 6.833, 4.3], [3.353, 5.709, 10.514], [8.687, 4.872, 1.625], [6.424, 7.994, 0.573], [5.622, 10.485, 4.632], [0.168, 7.845, 1.373], [1.267, 10.917, 3.109], [7.186, 0.982, 1.202]], "O": [[2.168, 1.211, 10.93], [6.748, 4.625, 3.311], [9.618, 6.677, 8.506], [3.407, 3.211, 7.215], [3.693, 10.718, 3.089], [9.671, 10.153, 5.052], [4.655, 0.892, 0.921], [2.461, 1.247, 4.903], [2.326, 9.978, 9.743], [1.712, 1.211, 7.484], [2.101, 8.435, 3.058], [8.738, 0.972, 10.429], [1.338, 4.732, 6.453], [6.636, 2.864, 9.048], [7.578, 6.866, 2.131], [4.398, 3.448, 10.71], [8.744, 2.507, 2.119], [3.227, 3.924, 4.684], [8.212, 2.124, 6.837], [10.545, 2.969, 6.095], [7.111, 8.424, 9.145], [7.577, 8.959, 4.084], [10.025, 9.301, 2.697], [5.191, 5.246, 8.958], [2.431, 5.962, 2.034], [9.992, 6.293, 5.972], [10.961, 4.969, 9.923], [6.431, 0.006, 9.59], [4.272, 7.901, 9.916], [3.591, 10.665, 6.534], [5.674, 0.99, 7.015], [3.872, 1.381, 8.926], [5.953, 10.075, 1.976], [3.788, 9.446, 0.723], [5.973, 6.914, 7.072], [8.175, 0.162, 3.24], [1.845, 3.96, 0.398], [8.199, 4.986, 10.196], [1.94, 7.642, 10.929], [0.94, 10.207, 0.857], [10.983, 5.371, 1.618], [10.884, 1.46, 3.518], [3.824, 5.643, 6.652], [9.61, 6.942, 11.13], [10.579, 8.774, 7.12], [4.174, 3.494, 2.224], [2.498, 1.793, 2.316], [4.832, 6.457, 2.76], [10.82, 2.587, 11.04], [4.694, 8.292, 4.45], [0.783, 5.628, 4.099], [1.034, 10.426, 5.802], [1.689, 3.243, 9.157], [10.158, 0.386, 7.114], [10.085, 2.418, 8.653], [0.025, 0.239, 9.798], [8.168, 7.975, 6.721], [6.106, 9.578, 6.986], [5.553, 5.697, 0.358], [6.135, 4.303, 6.637], [6.665, 3.495, 0.857], [8.021, 9.774, 0.175], [5.25, 1.653, 4.064], [9.854, 4.106, 3.905]], "Si": [[10.185, 1.523, 9.994], [4.438, 10.575, 1.682], [8.861, 9.862, 3.658], [10.624, 10.195, 6.311], [9.814, 1.99, 7.124], [0.701, 3.691, 10.394], [2.229, 0.35, 6.21], [9.651, 7.416, 7.09], [2.883, 4.377, 6.195], [2.662, 2.261, 8.295], [9.552, 5.883, 9.918], [1.365, 10.974, 10.645], [5.277, 5.478, 7.378], [6.785, 8.231, 7.557], [3.063, 8.75, 10.556]], "Te": [[4.783, 10.904, 8.196], [3.258, 7.15, 3.797], [1.256, 4.564, 2.538], [9.251, 2.208, 3.908], [8.101, 10.275, 9.537]], "Ti": [[6.556, 2.608, 7.323], [5.494, 4.719, 2.067], [6.185, 4.136, 10.343], [10.919, 4.799, 5.415], [3.654, 2.299, 3.779], [3.358, 2.288, 0.713]]}}, "run_times": ["melt and quench on the learned potential PET-MAD-S 1.6 (with VASP's single points, to correct its pressure), 6 runs (98 atoms): 8,978 to 9,995 s each on 4 vCPUs (AMD EPYC).", "r²SCAN+rVV10 relaxation in VASP, 6 runs (98 atoms): 744 to 1,691 s each on 16 vCPUs (AMD EPYC).", "r²SCAN response to a field in VASP, 4 runs (98 atoms): 2,361 to 3,406 s each on 16 vCPUs (AMD EPYC).", "r²SCAN+rVV10 force constants in VASP, 4 runs (98 atoms): 633 to 2,022 s each on 16 vCPUs (AMD EPYC, Intel Xeon).", "r²SCAN+rVV10 elastic constants in VASP, 6 runs (98 atoms): 892 to 2,803 s each on 16 vCPUs (AMD EPYC, Intel Xeon).", "HSE06 levels in VASP, 4 runs (98 atoms): 284 to 369 s each on 16 vCPUs (AMD EPYC).", "r²SCAN optical spectrum in VASP, 4 runs (98 atoms): 971 to 1,442 s each on 16 vCPUs (AMD EPYC).", "r²SCAN response to a field in VASP (again, by damped steps, as the Born charges had missed their sum rule), 2 runs (98 atoms): 1,298 to 2,400 s each on 16 vCPUs (AMD EPYC, Intel Xeon)."]}